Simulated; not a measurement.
{"title": "Selective deposition: binding and first reactions of MoCl₅ [molybdenum pentachloride] on amorphous Si₂N₂O with 1.7 NH₂, 3.4 OH and 3.4 NH per nm²", "notation": "A star marks what is bound to the surface.", "series": [{"series": "Selective deposition: MoCl₅ [molybdenum pentachloride] on each surface", "what_changes": "the surface"}, {"series": "Selective deposition: each precursor on amorphous Si₂N₂O with 1.7 NH₂, 3.4 OH and 3.4 NH per nm²", "what_changes": "the precursor"}], "method": {"slab": "The slab was cut from a glass that learned NEP potentials quenched from the melt, and that r²SCAN+rVV10 relaxed to zero stress. Its lower part is held, and the cut bonds there are capped with H. The learned PET-MAD-S 1.6 annealed both the glass and the slab's top, and r²SCAN+rVV10 then chose among several forms. For this record DFT relaxed all but the 43 held atoms of the slab's 115 (Si₃₅N₃₈H₂₄O₁₈), in a periodic cell of 10.92 by 10.79 Å at 90° (1.18 nm²) that is 30 Å high.", "dft": "Plane-wave PAW DFT, with a cutoff of 540 eV (around which the plane waves fade out), the Γ point alone, Gaussian smearing of 0.01 eV and a dipole correction. Each gas is one molecule in a box, at the same cutoff. Structures were converged on r²SCAN+rVV10's own forces, to 0.03 eV/Å unless a doubt says otherwise, by our optimiser, in which a learned potential only chooses the next point. Each energy is then a single point with a search for lower electronic states, magnetic ones included. The values in HSE06-D3(BJ), optB88-vdW and rev-vdW-DF2 are such single points on r²SCAN+rVV10's structures, and not those methods' own minima or saddles. ωB97M-V was run only where r²SCAN+rVV10 gives the slab a gap of over 1.2 eV in all the states concerned.", "search_for_poses": "Poses of the whole molecule were proposed by the learned potential PET-MAD-S 1.6.0 and another learned potential, from 208 starts and by brief heating. DFT relaxed 6 of the lowest. The bound state is the lowest that stayed whole, of those and of the reactions' own starts, and a lower one may exist.", "search_for_reactions": "The sorts of reaction were chosen by rule, from the molecule's groups and the face's sites. Each was searched with the potential PET-MAD (PET-MAD-S 1.6, learned from r²SCAN without spin), with D3(BJ) added, from many docked starts at a few sites of each kind and from the lowest poses, by climbing from half-made bonds and by driving them. A second search with a learned potential proposed further paths. DFT followed the likeliest paths of the likeliest sorts, going by their tops and by how firmly their products are held. A product is its own path's, and a lower one may lie at another site. A saddle has a negative curvature in DFT, and was followed down on both sides. No barrier was searched for between the gas, the bound state and a path's own start. A lower path, or another reaction altogether, may exist.", "warnings": "The optimiser's points go through the program's interface for dynamics, which can warn of a trajectory's energy whenever the search jumps to an unrelated structure. A real change of electronic state at a given structure shows against its single point, and is then listed as a doubt.", "states": "All of these are r²SCAN+rVV10's, unless a key names another method. An atom's number is its place in the cell, and a bonded neighbour is any atom within about 1.3 times the sum of the covalent radii, which at a saddle can be a mere contact. Energies count from the surface before the step, with any arriving gas far away. An imaginary wavenumber is from DFT's curvature along a direction that the optimiser's model gave, so its size is a lower limit. Atoms' moments are Hirshfeld's. A slab's gap and edges are those of the whole thin slab at its k-points, surface states and underside included, so they aren't the material's own. Where a molecule has no bound empty level, its LUMO is a state of its box. The dipole is the whole cell's, and is positive where its positive end is on top. Lists of vibrations hold the other atoms still, and so can give a smaller imaginary one. Positions are those of the molecule and the atoms that hold it, with the vacuum along +z."}, "known_errors": ["This method's transition states missed our check against measurements: r²SCAN+rVV10 put 18 of 19, mostly of small molecules on silicon and metals, lower against the gas than experiments do, and was off by 0.38 eV on average (76% of their mean size, or 3.7 decades in a rate at 250 °C), and rev-vdW-DF2 by 0.30 eV (59%). A second check judged r²SCAN+rVV10's mean errors by pass marks that we fixed beforehand. Its measurements are mostly of small molecules, and its desorptions mostly of weakly bound ones, near 200 K. The 55 free-energy barriers to desorption from metals were 22% off, mostly too high, which passes, but is no better than guessing one value for all (rev-vdW-DF2 was 30% off, mostly too low, and misses). Without Au and Ag r²SCAN+rVV10's error is 32%, which would miss. The 31 on bare oxides and graphite were 18% off, which passes (rev-vdW-DF2 was 29% off, and misses). The 20 prefactors of desorption were 1.5 decades off, mostly too high, which only just passes, but is no better than guessing one value for all. The 16 free-energy barriers to a first reaction on metals were 26% off, mostly too low, which misses (rev-vdW-DF2 was 26% off, mostly too low, and misses). The 14 free-energy barriers to a layer's decomposition on metals were 51% off, mostly too high, which misses, and is no better than guessing one value for all (rev-vdW-DF2 was 50% off, and misses). The worst was four times too high, in a perfect layer that left its fragments no free site, and 3 more layers gave no value. The 10 chances that a precursor reacts at a collision were 4.2 decades off, too high in 8, which misses, and is no better than guessing one value for all (rev-vdW-DF2 was 4.0 decades off, too high in 8, and misses). About half of those references are our estimates from the dose that saturates a face, whereas the calculation is for its best site. The 12 chances that H₂ or CH₄ reacts at a collision with a metal were 1.6 decades off, too high in 12, which passes (rev-vdW-DF2 was 1.0 decades off, too high in 10, and passes). The 43 full layers' densities were 27% off, which misses. On metals the outcome was right for 42 of 43 molecules that react on heating, and 18 of 27 that leave whole, which misses. Another 5 of its slowest cases hadn't ended. No rate was checked for a precursor of Mo, Ru or Hf, on a native oxide, or for any precursor on a layer.", "In r²SCAN+rVV10, 39 bound states moved by 0.02 eV on average (1% of the binding), and by 0.2 eV at most. The tops of 34 fastest reactions moved by 0.11 eV (11% of the barrier): four were lower by 0.1 to 0.5 eV, and three were higher, the worst by 0.8 and 1.2 eV. Once a slower reaction's top fell by 0.5 eV, which made it the fastest. Both searches share their potentials and their rules for sites, so they can miss the same path.", "Outside the rates, energies are electronic ones, extrapolated to no smearing, with no zero-point, thermal or entropy terms and no spin–orbit coupling. They hold for this slab and coverage, and the slab's size wasn't varied for this case.", "The face is one ideal slab, without steps, defects or impurities other than any that its description names, and it carries one such molecule in each cell.", "These are calculated steps on ideal slabs, and no forecast of whether or where a film grows, even where the methods agree. A rule that we built on such steps called 22 of 50 published cases of selective deposition rightly (44%), where always saying “no selectivity” gets 25.", "The Si₂N₂O slab isn't in its lowest form. The values here count from the slab as it was prepared, unless they say otherwise."], "doubts": ["This is one patch of 1.2 nm² of one glass, whose sites differ from each other and from other patches'. Its top has tetrahedra that share an edge, which may be unusually reactive.", "Some of these results are doubtful; see the notes after them."], "binding": {"value": {"quantity": "adsorption energy, which is negative where it binds. With its sign turned it's the barrier to desorption, if none lies in the way of adsorption", "eV": {"r²SCAN+rVV10": -2.06, "HSE06-D3(BJ)": -2.25, "optB88-vdW": -2.07, "rev-vdW-DF2": -1.83}, "agreement": "The slab's 4 methods with dispersion agree on the sign, and span 0.42 eV, or 20% of r²SCAN+rVV10's value."}, "held_by": "1 bond between its Mo and the face's O and 3 hydrogen bonds between its Cl and the face's H", "shortest_distances_Å": {"its Mo to the face's O": 1.85, "its Cl to the face's H": 2.13}, "its_most_stretched_bond": "Mo–Cl, by 7%", "states": {"the surface alone": {"bonded_neighbours_Å": {"Si75": "O104 1.64, N79 1.69, N70 1.75, N59 1.79", "O104": "H105 0.96, Si75 1.64"}, "bader_charges_e": {"Si75": 3.24, "O104": -1.45}, "gap_eV": {"r²SCAN+rVV10": 4.45, "HSE06-D3(BJ)": 5.21}, "band_edges_from_the_vacuum_eV": {"r²SCAN+rVV10": {"highest_filled": -5.58, "lowest_empty": -1.13}, "HSE06-D3(BJ)": {"highest_filled": -6.24, "lowest_empty": -1.03}}, "dipole_e_Å": -0.1}, "the free molecule": {"bonded_neighbours_Å": {"Mo116": "Cl121 2.22, Cl120 2.24, Cl117 2.24, Cl119 2.31, Cl118 2.31"}, "bader_charges_e": {"Mo116": 2.08}, "moments_muB": {"molecule": 1.0, "Mo116": 0.79}, "homo_lumo_gap_eV": {"r²SCAN+rVV10": 0.49, "HSE06-D3(BJ)": 1.66}}, "the bound molecule": {"bonded_neighbours_Å": {"Si75": "O104 1.65, N79 1.66, N70 1.75, N59 1.79", "O104": "Si75 1.65, Mo116 1.85", "Mo116": "O104 1.85, Cl117 2.27, Cl119 2.35, Cl121 2.36, Cl120 2.38, Cl118 2.46"}, "bader_charges_e": {"Si75": 3.25, "O104": -1.29, "Mo116": 2.27, "sum over the atoms from the gas": -0.43}, "moments_muB": {"cell": 1.0, "Mo116": 0.82}, "gap_eV": {"r²SCAN+rVV10": 0.97, "HSE06-D3(BJ)": 2.17}, "dipole_e_Å": -0.99}}, "vibrations": {"method": "r²SCAN+rVV10, harmonic, with imaginary wavenumbers written as negative", "moving_atoms": "H3Cl5MoNO", "zero_point_energy_less_the_reactants_eV": 0.09, "wavenumbers_per_cm": [3355, 3115, 3023, 1611, 1576, 1427, 954, 881, 843, 556, 459, 384, 338, 334, 328, 301, 285, 249, 241, 210, 204, 177, 173, 160, 139, 135, 112, 96, 76, 65, 55, 42, 30]}, "positions_Å": "N59 6.64 9.32 13.43; N70 6.94 6.46 14.33; Si75 6.39 8.08 14.69; N79 4.74 8.12 14.84; O104 7.18 8.57 16.06; Mo116 6.95 8.57 17.90; Cl117 6.47 8.23 20.09; Cl118 5.79 6.44 17.50; Cl119 8.14 10.57 18.25; Cl120 9.00 7.39 18.14; Cl121 4.97 9.83 17.65"}, "reactions": [{"sort": "exchange of its Cl with the face's O–H", "equation": "O–H* + MoCl₅ → O–MoCl₄* + HCl", "reacting_bonds": {"where_the_path's_search_began": "at an OH bonded to one Si, with the proton brought to an NH₂ bonded to one Si", "bonds_to_form": ["Mo116–O104"], "bonds_to_break": ["O104–H105", "Mo116–Cl118"], "pairs_that_the_search_drew_together": ["H105–Cl118", "H105–N106"]}, "outcome": "Two saddles were found on the path. The path's end lies 0.03 eV above saddle 2. DFT relaxed another start at this site to a minimum with the by-product still adsorbed, and that gives the products on the surface. No way to it was joined.", "doubts": ["Some of these results are doubtful; see the notes after them."], "values": [{"quantity": "barrier, from the bound molecule to the highest saddle", "eV": {"r²SCAN+rVV10": 1.2, "HSE06-D3(BJ)": 1.16, "optB88-vdW": 1.12, "rev-vdW-DF2": 1.11}, "agreement": "The slab's 4 methods with dispersion span 0.09 eV, or 7% of r²SCAN+rVV10's value."}, {"quantity": "energy of the highest saddle, from the reactants apart", "eV": {"r²SCAN+rVV10": -0.86, "HSE06-D3(BJ)": -1.08, "optB88-vdW": -0.94, "rev-vdW-DF2": -0.72}, "agreement": "The slab's 4 methods with dispersion agree on the sign, and span 0.36 eV, or 42% of r²SCAN+rVV10's value."}, {"quantity": "reaction energy with all the products on the surface, from the reactants apart", "eV": {"r²SCAN+rVV10": -1.06, "HSE06-D3(BJ)": -1.35, "optB88-vdW": -1.13, "rev-vdW-DF2": -0.91}, "agreement": "The slab's 4 methods with dispersion agree on the sign, and span 0.44 eV, or 42% of r²SCAN+rVV10's value."}, {"quantity": "reaction energy with the by-product in the gas, from the reactants apart", "eV": {"r²SCAN+rVV10": -0.78, "HSE06-D3(BJ)": -1.07, "optB88-vdW": -0.86, "rev-vdW-DF2": -0.68}, "agreement": "The slab's 4 methods with dispersion agree on the sign, and span 0.39 eV, or 50% of r²SCAN+rVV10's value."}, {"quantity": "desorption energy of the by-product, which includes the surface's relaxation afterwards, with no barrier searched for", "eV": {"r²SCAN+rVV10": 0.28, "HSE06-D3(BJ)": 0.29, "optB88-vdW": 0.28, "rev-vdW-DF2": 0.23}, "agreement": "The slab's 4 methods with dispersion agree on the sign, and span 0.06 eV, or 21% of r²SCAN+rVV10's value."}], "notes": ["Where two minima follow each other on the path, the saddle between them wasn't located. They can differ in conformation or in bonding."], "states": [{"state": "the path's start", "is": "a minimum", "energy_eV": -1.13, "lengths_Å": {"Mo116–O104": 2.27, "O104–H105": 0.99, "Mo116–Cl118": 2.31, "H105–Cl118": 3.06, "H105–N106": 2.13}, "bonded_neighbours_Å": {"O104": "H105 0.99, Si75 1.71, Mo116 2.27", "H105": "O104 0.99", "N106": "H107 1.01, H108 1.01, Si76 1.70", "Mo116": "Cl117 2.24, Cl119 2.29, Cl118 2.31, Cl120 2.32, Cl121 2.33, O104 2.27", "Cl118": "Mo116 2.31"}, "bader_charges_e": {"O104": -1.42, "H105": 0.63, "N106": -1.6, "Mo116": 2.16, "Cl118": -0.46, "sum over the atoms from the gas": -0.12}, "moments_muB": {"cell": 1.0, "Mo116": 0.82}, "gap_eV": {"r²SCAN+rVV10": 0.31, "HSE06-D3(BJ)": 1.16}, "dipole_e_Å": -0.55}, {"state": "saddle 1", "is": "a saddle", "energy_eV": -1.01, "lengths_Å": {"Mo116–O104": 2.14, "O104–H105": 1.19, "Mo116–Cl118": 2.34, "H105–Cl118": 2.93, "H105–N106": 1.38}, "angles_deg": {"H105–O104–Mo116": 104, "Cl118–Mo116–O104": 81}, "imaginary_wavenumber_per_cm": 829, "bonded_neighbours_Å": {"O104": "H105 1.19, Si75 1.69, Mo116 2.14", "H105": "O104 1.19", "N106": "H107 1.02, H108 1.02, Si76 1.76", "Mo116": "O104 2.14, Cl117 2.25, Cl119 2.31, Cl120 2.32, Cl121 2.33, Cl118 2.34", "Cl118": "Mo116 2.34"}, "bader_charges_e": {"O104": -1.43, "H105": 0.58, "N106": -1.52, "Mo116": 2.19, "Cl118": -0.51}, "moments_muB": {"cell": 1.0, "Mo116": 0.84}, "gap_eV": {"r²SCAN+rVV10": 0.5, "HSE06-D3(BJ)": 1.34}, "dipole_e_Å": -0.69}, {"state": "intermediate 1", "is": "a minimum", "energy_eV": -2.06, "lengths_Å": {"Mo116–O104": 1.85, "O104–H105": 3.32, "Mo116–Cl118": 2.46, "H105–Cl118": 2.69, "H105–N106": 1.04}, "bonded_neighbours_Å": {"O104": "Si75 1.65, Mo116 1.85", "H105": "N106 1.04", "N106": "H108 1.03, H107 1.04, H105 1.04, Si76 1.82", "Mo116": "O104 1.85, Cl117 2.27, Cl119 2.35, Cl121 2.36, Cl120 2.38, Cl118 2.46", "Cl118": "Mo116 2.46"}, "bader_charges_e": {"O104": -1.29, "H105": 0.5, "N106": -1.45, "Mo116": 2.27, "Cl118": -0.62}, "moments_muB": {"cell": 1.0, "Mo116": 0.82}, "gap_eV": {"r²SCAN+rVV10": 0.97, "HSE06-D3(BJ)": 2.17}, "dipole_e_Å": -1.0}, {"state": "saddle 2", "is": "a saddle", "energy_eV": -0.86, "lengths_Å": {"Mo116–O104": 1.79, "O104–H105": 4.22, "Mo116–Cl118": 4.95, "H105–Cl118": 1.29, "H105–N106": 2.47}, "angles_deg": {"H105–O104–Mo116": 71, "Cl118–Mo116–O104": 92}, "imaginary_wavenumber_per_cm": 36, "bonded_neighbours_Å": {"O104": "Si75 1.71, Mo116 1.79", "H105": "Cl118 1.29", "N106": "H108 1.01, H107 1.01, Si76 1.69", "Mo116": "O104 1.79, Cl117 2.24, Cl119 2.26, Cl120 2.32, Cl121 2.35", "Cl118": "H105 1.29"}, "bader_charges_e": {"O104": -1.23, "H105": 0.32, "N106": -1.63, "Mo116": 2.21, "Cl118": -0.31}, "moments_muB": {"cell": 1.0, "Mo116": 0.79}, "gap_eV": {"r²SCAN+rVV10": 0.84, "HSE06-D3(BJ)": 1.74}, "dipole_e_Å": -0.64}, {"state": "intermediate 2", "is": "a minimum", "energy_eV": -1.03, "lengths_Å": {"Mo116–O104": 1.77, "O104–H105": 4.69, "Mo116–Cl118": 5.11, "H105–Cl118": 1.29, "H105–N106": 3.06}}, {"state": "the path's end", "is": "a minimum", "energy_eV": -0.83, "lengths_Å": {"Mo116–O104": 1.77, "O104–H105": 6.14, "Mo116–Cl118": 5.66, "H105–Cl118": 1.28, "H105–N106": 5.82}, "bonded_neighbours_Å": {"O104": "Si75 1.72, Mo116 1.77", "H105": "Cl118 1.28", "N106": "H108 1.01, H107 1.01, Si76 1.67", "Mo116": "O104 1.77, Cl117 2.26, Cl119 2.29, Cl120 2.32, Cl121 2.33", "Cl118": "H105 1.28"}, "bader_charges_e": {"O104": -1.2, "H105": 0.29, "N106": -1.65, "Mo116": 2.21, "Cl118": -0.3}, "moments_muB": {"cell": 1.0, "Mo116": 0.8}, "gap_eV": {"r²SCAN+rVV10": 0.94, "HSE06-D3(BJ)": 1.87}, "dipole_e_Å": -0.75}, {"state": "the surface after the step", "is": "a minimum", "lengths_Å": {"Mo116–O104": 1.77}, "bonded_neighbours_Å": {"O104": "Si75 1.72, Mo116 1.77", "N106": "H108 1.01, H107 1.01, Si76 1.67", "Mo116": "O104 1.77, Cl117 2.26, Cl119 2.29, Cl120 2.31, Cl121 2.34"}, "bader_charges_e": {"O104": -1.2, "N106": -1.65, "Mo116": 2.22}, "moments_muB": {"cell": 1.0, "Mo116": 0.8}, "gap_eV": {"r²SCAN+rVV10": 0.94, "HSE06-D3(BJ)": 1.87}, "band_edges_from_the_vacuum_eV": {"r²SCAN+rVV10": {"highest_filled": -6.36, "lowest_empty": -5.42}, "HSE06-D3(BJ)": {"highest_filled": -6.98, "lowest_empty": -5.11}}, "dipole_e_Å": -0.59}, {"state": "the leaving gas", "is": "a molecule of HCl", "lengths_Å": {"H105–Cl118": 1.28}, "bonded_neighbours_Å": {"H105": "Cl118 1.28", "Cl118": "H105 1.28"}, "bader_charges_e": {"H105": 0.29, "Cl118": -0.29}, "homo_lumo_gap_eV": {"r²SCAN+rVV10": 7.77, "HSE06-D3(BJ)": 8.29}}, {"state": "the products together on the surface", "bonded_neighbours_Å": {"O104": "Si75 1.73, Mo116 1.77", "H105": "Cl118 1.29", "N106": "H108 1.01, H107 1.01, Si76 1.67", "Mo116": "O104 1.77, Cl120 2.27, Cl121 2.28, Cl119 2.32, Cl117 2.34", "Cl118": "H105 1.29"}, "bader_charges_e": {"O104": -1.17, "H105": 0.33, "N106": -1.64, "Mo116": 2.22, "Cl118": -0.35}, "moments_muB": {"cell": 1.0, "Mo116": 0.8}, "gap_eV": {"r²SCAN+rVV10": 0.82, "HSE06-D3(BJ)": 1.79}, "dipole_e_Å": -0.71}], "vibrations_at_its_top": {"method": "r²SCAN+rVV10, harmonic, with imaginary wavenumbers written as negative", "moving_atoms": "HCl5MoO", "zero_point_energy_less_the_reactants_eV": -0.07, "wavenumbers_per_cm": [2802, 887, 448, 416, 408, 382, 359, 306, 301, 259, 197, 187, 182, 157, 123, 103, 88, 83, 69, 64, 56, 34, 14, -31]}, "positions_Å": {"saddle 2": "Si75 6.38 8.08 14.64; Si76 7.68 5.02 14.98; O104 7.18 8.52 16.08; H105 6.29 5.13 18.43; N106 7.99 5.08 16.64; H107 8.07 4.18 17.10; H108 8.65 5.75 17.02; Mo116 7.22 8.98 17.81; Cl117 6.28 7.76 19.43; Cl118 5.42 4.60 19.23; Cl119 8.21 10.88 18.54; Cl120 9.24 7.89 18.20; Cl121 5.17 10.11 17.63", "the surface after the step": "Si75 6.38 8.06 14.62; Si76 7.71 5.00 14.97; O104 7.21 8.53 16.04; N106 8.14 5.02 16.58; H107 7.96 4.22 17.16; H108 8.76 5.70 17.01; Mo116 7.16 8.80 17.79; Cl117 6.11 7.17 18.96; Cl119 8.09 10.74 18.57; Cl120 9.17 7.80 18.35; Cl121 5.12 9.94 17.79"}, "notes_on_the_results": {"doubts": ["At saddle 2 none of the step's own bonds is clearly forming or breaking: each is either well beyond a bond's length or little changed by the unstable mode, in which H105 moves most. So it's either a very loose saddle or that of another motion on the way, such as a group's turning. Values that rest on it are this path's, and a better path may lie lower."]}}, {"sort": "exchange of its Cl with the face's N–H", "equation": "N–H* + MoCl₅ → N–MoCl₄* + HCl", "reacting_bonds": {"where_the_path's_search_began": "at an NH₂ bonded to one Si, with the proton brought to an NH₂ bonded to one Si", "bonds_to_form": ["Mo116–N113"], "bonds_to_break": ["N113–H114", "Mo116–Cl118"], "pairs_that_the_search_drew_together": ["H114–Cl118", "H114–N106"]}, "outcome": "Two saddles were found on the path.", "values": [{"quantity": "barrier, from the bound molecule to the highest saddle", "eV": {"r²SCAN+rVV10": 1.51, "HSE06-D3(BJ)": 1.57, "optB88-vdW": 1.55, "rev-vdW-DF2": 1.46}, "agreement": "The slab's 4 methods with dispersion span 0.11 eV, or 7% of r²SCAN+rVV10's value."}, {"quantity": "energy of the highest saddle, from the reactants apart", "eV": {"r²SCAN+rVV10": -0.55, "HSE06-D3(BJ)": -0.67, "optB88-vdW": -0.51, "rev-vdW-DF2": -0.37}, "agreement": "The slab's 4 methods with dispersion agree on the sign, and span 0.30 eV, or 55% of r²SCAN+rVV10's value."}, {"quantity": "reaction energy with all the products on the surface, from the reactants apart", "eV": {"r²SCAN+rVV10": -1.31, "HSE06-D3(BJ)": -1.57, "optB88-vdW": -1.32, "rev-vdW-DF2": -1.14}, "agreement": "The slab's 4 methods with dispersion agree on the sign, and span 0.43 eV, or 33% of r²SCAN+rVV10's value."}, {"quantity": "reaction energy with the by-product in the gas, from the reactants apart", "eV": {"r²SCAN+rVV10": -0.39, "HSE06-D3(BJ)": -0.59, "optB88-vdW": -0.41, "rev-vdW-DF2": -0.28}, "agreement": "The slab's 4 methods with dispersion agree on the sign, and span 0.31 eV, or 79% of r²SCAN+rVV10's value."}, {"quantity": "desorption energy of the by-product, which includes the surface's relaxation afterwards, with no barrier searched for", "eV": {"r²SCAN+rVV10": 0.93, "HSE06-D3(BJ)": 0.98, "optB88-vdW": 0.91, "rev-vdW-DF2": 0.86}, "agreement": "The slab's 4 methods with dispersion agree on the sign, and span 0.12 eV, or 13% of r²SCAN+rVV10's value."}], "states": [{"state": "saddle 1", "is": "a saddle", "energy_eV": -0.55, "lengths_Å": {"Mo116–N113": 2.1, "N113–H114": 1.44, "Mo116–Cl118": 2.32, "H114–Cl118": 2.89, "H114–N106": 1.22}, "angles_deg": {"H114–N113–Mo116": 110, "Cl118–Mo116–N113": 85}, "imaginary_wavenumber_per_cm": 827, "bonded_neighbours_Å": {"N106": "H108 1.02, H107 1.02, H114 1.22, Si76 1.79", "N113": "H115 1.03, Si84 1.75, Mo116 2.10", "H114": "N106 1.22", "Mo116": "N113 2.10, Cl120 2.26, Cl121 2.32, Cl118 2.32, Cl119 2.37, Cl117 2.39", "Cl118": "Mo116 2.32"}, "bader_charges_e": {"N106": -1.48, "N113": -1.64, "H114": 0.51, "Mo116": 2.2, "Cl118": -0.49}, "moments_muB": {"cell": 1.0, "Mo116": 0.82}, "gap_eV": {"r²SCAN+rVV10": 0.58, "HSE06-D3(BJ)": 1.71}, "dipole_e_Å": -0.87}, {"state": "the path's end", "is": "a minimum", "energy_eV": -1.31, "lengths_Å": {"Mo116–N113": 1.81, "N113–H114": 3.3, "Mo116–Cl118": 4.14, "H114–Cl118": 2.02, "H114–N106": 1.06}, "bonded_neighbours_Å": {"N106": "H107 1.02, H108 1.03, H114 1.06, Si76 1.81", "N113": "H115 1.11, Si84 1.75, Mo116 1.81", "H114": "N106 1.06", "Mo116": "N113 1.81, Cl120 2.23, Cl119 2.27, Cl121 2.33, Cl117 2.47", "Cl118": "none"}, "bader_charges_e": {"N106": -1.45, "N113": -1.5, "H114": 0.5, "Mo116": 2.12, "Cl118": -0.69}, "moments_muB": {"cell": 1.0, "Mo116": 0.82}, "gap_eV": {"r²SCAN+rVV10": 1.24, "HSE06-D3(BJ)": 2.39}, "dipole_e_Å": -0.83}, {"state": "the surface after the step", "is": "a minimum", "lengths_Å": {"Mo116–N113": 1.88}, "bonded_neighbours_Å": {"N106": "H108 1.01, H107 1.01, Si76 1.70", "N113": "H115 1.03, Si84 1.76, Mo116 1.88", "Mo116": "N113 1.88, Cl120 2.25, Cl119 2.27, Cl117 2.31, Cl121 2.34"}, "bader_charges_e": {"N106": -1.59, "N113": -1.5, "Mo116": 2.13}, "moments_muB": {"cell": 1.0, "Mo116": 0.83}, "gap_eV": {"r²SCAN+rVV10": 0.25, "HSE06-D3(BJ)": 1.18}, "band_edges_from_the_vacuum_eV": {"r²SCAN+rVV10": {"highest_filled": -5.98, "lowest_empty": -5.74}, "HSE06-D3(BJ)": {"highest_filled": -6.63, "lowest_empty": -5.45}}, "dipole_e_Å": -0.36}], "notes_on_the_results": {"doubts": ["At its path's end the HCl has given its proton to another atom, so its desorption energy includes its forming again."]}}], "rates": {"about": "Rates are by transition-state theory, from each named method's energies on r²SCAN+rVV10's structures, with a value for each temperature. The spread is the range of the methods' logarithms. rev-vdW-DF2 and optB88-vdW are close kin, so their agreement shows little. Gases are ideal, with their translation, rigid rotation, symmetry number and spin. Calculated vibrations are r²SCAN+rVV10's harmonic ones, of the whole molecule and of the surface's light atoms that it engages. A small imaginary one counts as real, and any under 50 cm⁻¹ is raised to that. Estimated vibrations come from a rule of ours, which turns a gas's rigid motions into soft vibrations and is fitted to calculated ones, so their prefactors are only typical ones. On 919 calculated states, most of them outside that fit, it misses the free energy's thermal part by 12% on average (about 13-fold in a rate at 280 °C), and by far more with bulky ligands, so it's shifted to match a like calculated state where there is one. Every site is taken to cover 0.2 nm², to match the calculated one, to ignore its neighbours and to trap each molecule that strikes it while it's empty. Desorption follows from that by detailed balance. “At once” marks a constant over kT/h, about 10¹³ s⁻¹, where this theory fails and no spread is given. A reaction's rate is how fast an unreacted site is converted for good, if that were its only reaction. A product can fall back until its by-product leaves, or until a further step uses it up, which is assumed to take a second. Only the time that a site spends unreacted is counted, so a rate can exceed that step's. The rate includes the wait for a molecule, so it can't exceed the collisions, and methods that all reach that limit may still differ on the barrier. Tunnelling, other conformers and a weakly bound molecule's free gliding are left out, so the spread isn't the whole error. These are single steps on an ideal face, and not rates of growth.", "celsius": [150, 250, 350, 450], "gas_pressure_Pa": 10, "log10_collisions_with_a_site_per_second": [4.2, 4.1, 4.1, 4.1], "the_whole_molecule": {"vibrations": "calculated", "entropy_of_adsorption_J_per_mol_K_at_250_C_and_1_bar": -209, "desorption": {"log10_prefactor_per_second_at_250_C": 18.8, "arrhenius_activation_energy_eV_at_250_C": {"r²SCAN+rVV10": 1.94, "rev-vdW-DF2": 1.71, "optB88-vdW": 1.95, "HSE06-D3(BJ)": 2.12}, "log10_rate_constant_per_second": {"r²SCAN+rVV10": [-4.2, 0.2, 3.2, 5.3], "rev-vdW-DF2": [-1.6, 2.3, 5.0, 6.9], "optB88-vdW": [-4.4, 0.1, 3.1, 5.2], "HSE06-D3(BJ)": [-6.5, -1.6, 1.6, 4.0], "spread": [4.9, 3.9, 3.4, 2.9]}}, "log10_share_of_sites_taken_if_it_did_not_react": {"r²SCAN+rVV10": [0.0, 0.0, 0.0, -1.3], "rev-vdW-DF2": [0.0, 0.0, -0.9, -2.8], "optB88-vdW": [0.0, 0.0, 0.0, -1.2], "HSE06-D3(BJ)": [0.0, 0.0, 0.0, -0.3], "spread": [0.0, 0.0, 0.9, 2.5]}}, "reactions": [{"equation": "O–H* + MoCl₅ → O–MoCl₄* + HCl", "vibrations": "calculated", "over_its_transition_state_from_the_bound_molecule": {"log10_prefactor_per_second_at_250_C": 14.4, "arrhenius_activation_energy_eV_at_250_C": {"r²SCAN+rVV10": 1.12, "rev-vdW-DF2": 1.03, "optB88-vdW": 1.04, "HSE06-D3(BJ)": 1.08}, "log10_rate_constant_per_second": {"r²SCAN+rVV10": [1.1, 3.6, 5.4, 6.6], "rev-vdW-DF2": [2.1, 4.4, 6.0, 7.2], "optB88-vdW": [2.0, 4.3, 5.9, 7.1], "HSE06-D3(BJ)": [1.5, 3.9, 5.6, 6.8], "spread": [1.0, 0.8, 0.6, 0.6]}}, "log10_reverse_rate_constant_per_second": {"r²SCAN+rVV10": [9.2, 9.7, 10.0, 10.2], "rev-vdW-DF2": [9.4, 9.8, 10.1, 10.3], "optB88-vdW": [9.4, 9.8, 10.1, 10.3], "HSE06-D3(BJ)": [8.4, 9.0, 9.4, 9.7], "spread": [1.0, 0.8, 0.7, 0.6]}, "desorption_of_its_by_product": {"log10_prefactor_per_second_at_250_C": 14.4, "arrhenius_activation_energy_eV_at_250_C": {"r²SCAN+rVV10": 0.2, "rev-vdW-DF2": 0.15, "optB88-vdW": 0.19, "HSE06-D3(BJ)": 0.2}, "log10_rate_constant_per_second": {"r²SCAN+rVV10": [12.0, 12.5, 12.8, 13.0], "rev-vdW-DF2": [12.6, 13.0, "at once", "at once"], "optB88-vdW": [12.1, 12.5, 12.8, 13.0], "HSE06-D3(BJ)": [12.0, 12.4, 12.7, 12.9], "spread": [0.6, 0.6, null, null]}}, "log10_chance_that_a_colliding_molecule_reacts_before_it_leaves": {"r²SCAN+rVV10": [0.0, 0.0, 0.0, 0.0], "rev-vdW-DF2": [0.0, 0.0, 0.0, -0.2], "optB88-vdW": [0.0, 0.0, 0.0, 0.0], "HSE06-D3(BJ)": [0.0, 0.0, 0.0, 0.0], "spread": [0.0, 0.0, 0.0, 0.2]}, "log10_rate_per_site_per_second_if_it_were_the_only_reaction": {"r²SCAN+rVV10": [1.1, 3.5, 4.1, 4.1], "rev-vdW-DF2": [2.1, 4.0, 4.1, 3.9], "optB88-vdW": [2.0, 3.9, 4.1, 4.1], "HSE06-D3(BJ)": [1.5, 3.7, 4.1, 4.1], "spread": [1.0, 0.5, 0.0, 0.2]}}, {"equation": "N–H* + MoCl₅ → N–MoCl₄* + HCl", "vibrations": "calculated and estimated", "over_its_transition_state_from_the_bound_molecule": {"log10_prefactor_per_second_at_250_C": 13.0, "log10_rate_constant_per_second": {"r²SCAN+rVV10": [-3.5, -0.4, 1.8, 3.3], "rev-vdW-DF2": [-3.0, 0.1, 2.1, 3.7], "optB88-vdW": [-4.1, -0.8, 1.4, 3.0], "HSE06-D3(BJ)": [-4.3, -1.0, 1.2, 2.9], "spread": [1.3, 1.1, 0.9, 0.8]}}, "log10_rate_per_site_per_second_if_it_were_the_only_reaction": {"r²SCAN+rVV10": [-3.5, -0.4, 1.7, 2.1], "rev-vdW-DF2": [-3.0, 0.0, 1.2, 0.9], "optB88-vdW": [-4.1, -0.8, 1.4, 1.8], "HSE06-D3(BJ)": [-4.3, -1.0, 1.2, 2.6], "spread": [1.3, 1.0, 0.5, 1.7]}}]}, "notes_on_the_results": {"doubts": ["One of the face's protons moved to, or well towards, another atom under the bound molecule. The binding includes that, and no barrier to it was searched for."]}, "run_times": ["placing of the adsorbate's starts, by geometry alone: 3 s on 4 vCPUs (AMD EPYC).", "relaxations with a learned potential, and not DFT, 2 runs (121 atoms): 1 to 22 s each on one shared H100.", "anneals by molecular dynamics, and relaxations with a learned potential, and not DFT, 3 runs (119 to 121 atoms): 35 to 51 s each on one shared H100.", "search for poses with the learned potential PET-MAD-S 1.6.0 and D3 (121 atoms): 1,611 s on 16 vCPUs (AMD EPYC).", "r²SCAN+rVV10 relaxation, with the learned potential PET-MAD choosing the steps, 16 runs (115 to 121 atoms): 38 to 761 s each on 16 vCPUs (AMD EPYC, Intel Xeon).", "r²SCAN+rVV10 single point, with a search for lower electronic states, 22 runs (115 to 121 atoms): 38 to 455 s each on 16 vCPUs (AMD EPYC, Intel Xeon).", "r²SCAN+rVV10 relaxation of a molecule in the DFT code, with the learned potential PET-MAD choosing the steps, 3 runs (2 to 6 atoms): 27 to 104 s each on 8 vCPUs (AMD EPYC, Intel Xeon).", "r²SCAN+rVV10 single point of a molecule in the DFT code, with a search for lower electronic states, 3 runs (2 to 6 atoms): 32 to 59 s each on 8 vCPUs (AMD EPYC, Intel Xeon).", "search for the step's paths with the learned potential PET-MAD and D3(BJ), 2 runs (121 atoms): 4,179 to 5,037 s each on 16 vCPUs (AMD EPYC).", "first guesses at the step's saddles with the learned potential PET-MAD and D3(BJ), 2 runs (121 atoms): 551 to 682 s each on 16 vCPUs (AMD EPYC).", "searches for saddles and their ends with a learned potential, and not DFT, 6 runs (121 atoms): 35 to 447 s each on one shared H100.", "turning groups about their bonds, with no energies, 2 runs: 3 to 4 s each on 4 vCPUs (AMD EPYC).", "checks of the proposed structures with the learned potential PET-MAD and D3(BJ), 2 runs (121 atoms): 431 to 700 s each on 8 vCPUs (AMD EPYC).", "r²SCAN+rVV10 search for saddles and their ends in the DFT code, with the learned potential PET-MAD choosing the steps, 2 runs (121 atoms): 1,763 to 5,006 s each on 32 vCPUs (AMD EPYC, Intel Xeon).", "rev-vdW-DF2 single point of a molecule in the DFT code, with a search for lower electronic states, 3 runs (2 to 6 atoms): 11 to 35 s each on 8 vCPUs (AMD EPYC, Intel Xeon).", "optB88-vdW single point of a molecule in the DFT code, with a search for lower electronic states, 3 runs (2 to 6 atoms): 11 to 36 s each on 8 vCPUs (AMD EPYC, Intel Xeon).", "HSE06-D3(BJ) single point of a molecule in the DFT code, with a search for lower electronic states (6 atoms): 16 s on one H200.", "HSE06-D3(BJ) single point of a molecule in the DFT code, with a search for lower electronic states, 2 runs (2 atoms): 9 to 24 s each on 8 vCPUs (AMD EPYC, Intel Xeon).", "rev-vdW-DF2 single point, with a search for lower electronic states, 4 runs (115 to 121 atoms): 25 to 141 s each on 16 vCPUs (AMD EPYC, Intel Xeon).", "optB88-vdW single point, with a search for lower electronic states, 4 runs (115 to 121 atoms): 29 to 219 s each on 16 vCPUs (AMD EPYC, Intel Xeon).", "HSE06-D3(BJ) single point, with a search for lower electronic states (115 atoms): 16 s on one H200.", "rev-vdW-DF2 single points on 6 structures in the DFT code, with a search for lower electronic states (121 atoms): 429 s on 16 vCPUs (AMD EPYC).", "optB88-vdW single points on 6 structures in the DFT code, with a search for lower electronic states (121 atoms): 422 s on 16 vCPUs (AMD EPYC).", "HSE06-D3(BJ) single points on 6 structures in the DFT code, with a search for lower electronic states (121 atoms): 1,983 s on 16 vCPUs (AMD EPYC).", "rev-vdW-DF2 single points on 5 structures in the DFT code, with a search for lower electronic states (121 atoms): 1,103 s on 16 vCPUs (Intel Xeon).", "optB88-vdW single points on 5 structures in the DFT code, with a search for lower electronic states (121 atoms): 270 s on 16 vCPUs (AMD EPYC).", "HSE06-D3(BJ) single points on 5 structures in the DFT code, with a search for lower electronic states (121 atoms): 1,711 s on 16 vCPUs (AMD EPYC).", "r²SCAN+rVV10 force constants by finite differences in the DFT code, 10 runs (115 to 121 atoms): 160 to 2,105 s each on 16 vCPUs (AMD EPYC, Intel Xeon).", "r²SCAN+rVV10 force constants by finite differences in the DFT code, 2 runs (2 to 6 atoms): 43 to 446 s each on 8 vCPUs (AMD EPYC).", "HSE06-D3(BJ) single point, with a search for lower electronic states, 3 runs (121 atoms): 190 to 605 s each on 16 vCPUs (AMD EPYC, Intel Xeon)."]}